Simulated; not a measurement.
{"formula": "Ca2IrCuN", "space_group": "P4/mmm", "property": "Bader charges", "method": {"name": "r²SCAN, with Bader's analysis of the density", "program": "our DFT code", "known_error": "In our tests on over 100 crystals, our DFT code's and VASP's mean charges of an element differed by 0.01 e in the median, and by about 0.3 e at most, in perchlorates, where our DFT code's match a calculation with all the electrons."}, "notes": ["A Bader charge is not an oxidation state: in a salt it's usually smaller, and in an alloy it also counts how the atoms share the space.", "Our own script averages the atoms' charges, and gives any maximum of the density on a bond between two like atoms of a non-metal or metalloid to those atoms.", "Electrons between the atoms, as in an electride, count as an atom's unless the density has a maximum there.", "The values leave out spin–orbit coupling."], "structure": {"cell": {"a": 4.977, "c": 3.754}, "sites": [["Ca", "2e", 0, 0.5, 0.5], ["Ir", "1a", 0, 0, 0], ["Cu", "1c", 0.5, 0.5, 0], ["N", "1b", 0, 0, 0.5]], "relaxed_in": "r²SCAN", "starting_structure": "a calculated one from the Alexandria database"}, "values": {"mean_charges_e": {"Ca": 1.38, "Ir": -0.45, "Cu": -0.93, "N": -1.39}, "mean_basin_volumes_Å3": {"Ca": 13.4, "Ir": 26.9, "Cu": 27.5, "N": 11.7}}, "ground_state": {"method": "r²SCAN", "program": "our DFT code", "energy_above_hull_meV_per_atom": 123, "magnetic_order": "none"}, "run_times": {"this_property": ["Our DFT code, r²SCAN single point with Bader charges (5 atoms, 882 k-points): 11 s on 4 vCPUs (AMD EPYC)."]}}